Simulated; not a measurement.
{"formula": "MoBr3", "space_group": "Pmmn", "property": "a calculation that gave no result", "of": "relaxed structure and ground state", "method": {"name": "AM05", "program": "VASP 6.6.1", "in_general": "The crystal is relaxed with density functional theory in VASP, a plane-wave PAW code, using AM05, a GGA functional, with spin. DFT starts from a learned potential's guess (PET-MAD or PET-OMat) where that lies near the starting structure, and from the starting structure too where the guess goes far. A few collinear magnetic orders are tried wherever a moment survives, and the relaxation keeps the starting symmetry unless such an order lowers it. All this is at 0 K, for perfectly ordered crystals, without zero-point energy, spin–orbit coupling, a Hubbard U or long-range dispersion forces. VASP gives the energies, forces and stresses, and our own optimiser moves the atoms and the cell, with the stress corrected for the finite cutoff."}, "notes": ["Its times may leave out other runs that it had begun."], "structure": {"relaxed_in": null, "starting_structure": "a measured one from the Crystallography Open Database", "before_relaxation": {"space_group": "Pmmn", "origin_choice": 2, "cell": {"a": 6.077, "b": 11.442, "c": 6.605}, "sites": [["Mo", "4f", 0.0135, 0.25, 0.2461], ["Br", "2a", 0.25, 0.25, 0.9273], ["Br", "2b", 0.25, 0.75, 0.4427], ["Br", "4e", 0.25, 0.0896, 0.4069], ["Br", "4e", 0.25, 0.5955, 0.9082]]}}, "notes_on_the_results": {"notes": ["The electrons did not reach self-consistency."]}, "run_times": {"this_calculation": ["VASP, AM05 single point, 2 runs (16 atoms, spin-polarised, light settings): 68 s (18 k-points) and 87 s (12 k-points) on 32 vCPUs (AMD EPYC).", "The learned potential PET-OMat, finite-difference Hessian to precondition DFT's relaxation, 4 runs (16 atoms): 7 to 10 s each on 4 vCPUs (Intel Xeon), summing to 35 s.", "VASP, AM05 relaxation, unconverged (16 atoms, 24 k-points, 26 steps): 28 min on 32 vCPUs (AMD EPYC).", "VASP, AM05 relaxation, with its SCF unconverged, 4 runs (16 atoms): from 10 min (12 k-points) to 37 min (6 k-points, spin-polarised) on 32 vCPUs, summing to 1.7 h.", "VASP, check of an input that wasn't run, unfinished, 2 runs: 2 s each on 32 vCPUs.", "VASP, AM05 relaxation (16 atoms, 18 k-points, spin-polarised, 23 steps): 26 min on 32 vCPUs (AMD EPYC).", "Together these used 84 vCPU-hours."]}}